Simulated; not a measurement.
{"formula": "AgOF", "space_group": "P-1", "property": "shifts of the vibrations at Γ with pressure", "method": {"name": "harmonic modes at Γ, from force constants by displacements in r²SCAN, in cells with 2% less and more volume, with the shape and atoms relaxed, in the same magnetic order", "program": "The DFT code, with our own scripts for the modes and their slopes", "known_error": "We haven't tested a magnet's slopes against measurement, but in 14 insulators without moments, half of 62 measured slopes, all under 10 cm⁻¹ per GPa, were met within 0.4."}, "notes": ["A Grüneisen parameter is −d ln ν/d ln V, and a slope is that times the frequency over the bulk modulus, both at zero pressure and 0 K.", "Under 50 cm⁻¹ neither a Grüneisen parameter nor a slope counts as a value, since a small error in the forces can change them much.", "In our tests, two codes' Grüneisen parameters differed by up to 0.15 for lines above 170 cm⁻¹, and mostly by up to 0.4 for those from 90 to 150, and none under 90 was compared. For a line near 90 cm⁻¹ that pressure softens fast, they were −5.9 and −4.4.", "Polar modes are taken at their transverse frequencies.", "The cell's angles change too, so the axes' changes needn't add up to the volume's.", "The remaining notes are on the crystal's structure and ground state.", "Where the moments lie on non-metals, the gap in r²SCAN can be far narrower than a hybrid functional's.", "r²SCAN can choose the wrong magnetic order, or give one to a crystal that really has none."], "caution": "Some of these results are doubtful; see the notes after them.", "structure": {"cell": {"a": 3.231, "b": 3.597, "c": 7.81, "alpha": 96.24, "beta": 95.24, "gamma": 88.15}, "sites": [["Ag", "2i", 0.1942, 0.21, 0.3349], ["O", "2i", -0.0603, 0.1385, 0.0457], ["F", "2i", 0.3087, 0.2876, 0.6453]], "relaxed_in": "r²SCAN", "starting_structure": "a calculated one from the Alexandria database"}, "values": {"highest_mode_slope_cm-1_per_GPa": -8.9, "highest_mode_gruneisen_parameter": -0.11, "least_gruneisen_parameter_of_modes_from_50_cm-1": null, "modes": [{"frequency_cm-1": 31, "symmetry": "Ag", "allowed_in": "Raman", "gruneisen_parameter": null, "slope_cm-1_per_GPa": null, "kinetic_energy_and_motion": "Ag 87%"}, {"frequency_cm-1": 33, "symmetry": "Au", "allowed_in": "infrared", "gruneisen_parameter": null, "slope_cm-1_per_GPa": null, "kinetic_energy_and_motion": "O 88%; shifts O₂ groups"}, {"frequency_cm-1": 42, "symmetry": "Ag", "allowed_in": "Raman", "gruneisen_parameter": null, "slope_cm-1_per_GPa": null, "kinetic_energy_and_motion": "Ag 86%"}, {"frequency_cm-1": 75, "symmetry": "Ag", "allowed_in": "Raman", "gruneisen_parameter": 1.0, "slope_cm-1_per_GPa": 4.3, "kinetic_energy_and_motion": "Ag 81%, F 19%"}, {"frequency_cm-1": 77, "symmetry": "Au", "allowed_in": "infrared", "gruneisen_parameter": 0.6, "slope_cm-1_per_GPa": 2.6, "kinetic_energy_and_motion": "O 89%; shifts O₂ groups"}, {"frequency_cm-1": 150, "symmetry": "Ag", "allowed_in": "Raman", "gruneisen_parameter": null, "slope_cm-1_per_GPa": null, "kinetic_energy_and_motion": "O 97%; turns O₂ groups"}, {"frequency_cm-1": 155, "symmetry": "Au", "allowed_in": "infrared", "gruneisen_parameter": 1.9, "slope_cm-1_per_GPa": 15.9, "kinetic_energy_and_motion": "O 50%, F 50%"}, {"frequency_cm-1": 180, "symmetry": "Au", "allowed_in": "infrared", "gruneisen_parameter": -1.69, "slope_cm-1_per_GPa": -16.9, "kinetic_energy_and_motion": "F 81%"}, {"frequency_cm-1": 187, "symmetry": "Ag", "allowed_in": "Raman", "gruneisen_parameter": 0.59, "slope_cm-1_per_GPa": 6.2, "kinetic_energy_and_motion": "F 75%, Ag 16%"}, {"frequency_cm-1": 196, "symmetry": "Ag", "allowed_in": "Raman", "gruneisen_parameter": -1.21, "slope_cm-1_per_GPa": -13.2, "kinetic_energy_and_motion": "F 85%"}, {"frequency_cm-1": 223, "symmetry": "Au", "allowed_in": "infrared", "gruneisen_parameter": 0.85, "slope_cm-1_per_GPa": 10.5, "kinetic_energy_and_motion": "F 42%, O 34%, Ag 24%; stretches Ag–O"}, {"frequency_cm-1": 254, "symmetry": "Au", "allowed_in": "infrared", "gruneisen_parameter": 2.08, "slope_cm-1_per_GPa": 29.3, "kinetic_energy_and_motion": "F 85%"}, {"frequency_cm-1": 264, "symmetry": "Ag", "allowed_in": "Raman", "gruneisen_parameter": 2.06, "slope_cm-1_per_GPa": 30.1, "kinetic_energy_and_motion": "F 87%"}, {"frequency_cm-1": 295, "symmetry": "Ag", "allowed_in": "Raman", "gruneisen_parameter": 0.43, "slope_cm-1_per_GPa": 7.0, "kinetic_energy_and_motion": "O 90%; turns O₂ groups"}, {"frequency_cm-1": 1410, "symmetry": "Ag", "allowed_in": "Raman", "gruneisen_parameter": -0.11, "slope_cm-1_per_GPa": -8.9, "kinetic_energy_and_motion": "O 100%; stretches O–O"}], "bulk_modulus_GPa": 18, "percent_change_of_axes_for_1_percent_of_volume": {"a": 0.64, "b": -0.41, "c": 1.07}}, "ground_state": {"method": "r²SCAN", "program": "dft", "energy_above_hull_meV_per_atom": 48, "magnetic_order": "antiferromagnetic"}, "notes_on_the_results": {"notes": ["The lines at 33 and 150 cm⁻¹ move too unevenly on the two sides to have a single slope. Squeezing and stretching give Grüneisen parameters of 10.46 and 3.51 at 33 cm⁻¹; 4.62 and 0.95 at 150 cm⁻¹. Any other figure for such a line is the mean of the two sides', and counts as no value.", "In its harmonic spectrum, by frozen waves, a mode at Γ or on the zone's boundary is too soft, beside the calculation's noise, to be sure of its frequency or that it's real.", "The remaining notes are on the crystal's structure and ground state.", "The crystal's relaxation moved far from the starting structure."]}, "run_times": {"this_property": ["r²SCAN relaxation in a fixed cell, 11 runs (12 atoms, 224 k-points, spin-polarised): from 19 s (2 steps) to 42 s (5 steps) on 16 vCPUs (AMD EPYC), summing to 5.5 min.", "r²SCAN finite-difference Γ-point phonons with their ground state, 4 runs (12 atoms, spin-polarised): from 4.6 min (126 k-points) to 15 min (550 k-points) on 16 vCPUs (Intel Xeon), summing to 50 min.", "Together these used 15 vCPU-hours."]}}